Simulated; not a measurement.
{"formula": "C24H20N2O6", "space_group": "P-1", "property": "effective masses", "method": {"name": "r²SCAN+rVV10 without spin–orbit coupling or phonons, as the bare bands' conductivity masses, averaged over each edge's carriers at 300 K", "program": "The DFT code and BoltzTraP2 26.3.1"}, "notes": ["A carrier's mass is the harmonic mean over directions.", "The distance to the next band is the least at one k-point, among the states within 0.1 eV of the edge.", "A density-of-states mass gives the effective density of states at 300 K, and can lie under the conductivity mass where a band isn't parabolic.", "Values are capped at 50 mₑ. A heavier mass is only rough, and the interpolation's noise can make it far too light.", "Coordinates of k are in the reciprocal axes of the conventional cell.", "The remaining notes are on the crystal's structure and ground state.", "In a crystal of molecules, the gap in r²SCAN+rVV10 was typically 35 to 45% narrower than by G₀W₀ in our tests."], "values": {"electron_mass_mₑ": 18, "electron_masses_by_direction_mₑ": {"at 20° from the normal to the bc plane": 8.7, "at 19° from [101]": 26, "at 19° from [01−1]": "over 50"}, "electron_density_of_states_mass_mₑ": 14, "effective_density_of_conduction_states_at_300_K_per_cm3": 1.3e+21, "conduction_bottom_at": "zone-boundary point k = (0, 0, 0.5)", "distance_to_the_next_conduction_band_eV": 0.84, "hole_mass_mₑ": 15, "hole_masses_by_direction_mₑ": {"at 11° from the normal to the ab plane": 8.0, "at 12° from b": 16, "at 8° from the normal to the bc plane": "over 50"}, "hole_density_of_states_mass_mₑ": 11, "effective_density_of_valence_states_at_300_K_per_cm3": 9.1e+20, "valence_top_at": "zone-boundary point k = (0.5, 0, 0.5)", "distance_to_the_next_valence_band_eV": 0.03}, "structure": {"cell": {"a": 7.795, "b": 8.132, "c": 8.283, "alpha": 86.31, "beta": 82.23, "gamma": 65.75}, "sites": [["C", "2i", 0.0122, 0.3046, 0.1116], ["C", "2i", 0.0348, 0.5748, 0.7581], ["C", "2i", 0.0904, 0.9878, 0.4505], ["C", "2i", 0.1181, 0.7633, 0.9197], ["C", "2i", 0.174, 0.8546, 0.3314], ["C", "2i", 0.1849, 0.0973, 0.4709], ["C", "2i", 0.2093, 0.5269, 0.6618], ["C", "2i", 0.1983, 0.2507, 0.0143], ["C", "2i", 0.2918, 0.714, 0.8255], ["C", "2i", 0.3359, 0.5957, 0.6965], ["C", "2i", 0.344, 0.8354, 0.2414], ["C", "2i", 0.3535, 0.0696, 0.3745], ["H", "2i", 0.08, 0.8558, 0.0196], ["H", "2i", 0.1098, 0.7647, 0.3077], ["H", "2i", 0.129, 0.2042, 0.5597], ["H", "2i", 0.1986, 0.4415, 0.1913], ["H", "2i", 0.2408, 0.4378, 0.5599], ["H", "2i", 0.3716, 0.1037, 0.8365], ["H", "2i", 0.3923, 0.7655, 0.8529], ["H", "2i", 0.4139, 0.7331, 0.1486], ["H", "2i", 0.4289, 0.1537, 0.3869], ["H", "2i", 0.4721, 0.5562, 0.6222], ["O", "2i", 0.0858, 0.4941, 0.2761], ["O", "2i", 0.2345, 0.1354, 0.8982], ["O", "2i", 0.3141, 0.3111, 0.0429], ["N", "2i", 0.4335, 0.9404, 0.2625]], "relaxed_in": "r²SCAN+rVV10", "starting_structure": "a measured one from the Crystallography Open Database"}, "ground_state": {"method": "r²SCAN+rVV10", "program": "dft", "energy_above_hull_meV_per_atom": 188, "magnetic_order": "none"}, "notes_on_the_results": {"notes": ["Electrons, whose edge lies at the zone-boundary point k = (0, 0, 0.5): 8.73 mₑ at 20° from the normal to the bc plane, 26.0 at 19° from [101] and 67 at 19° from [01−1], with a harmonic mean of 17.9. Their density-of-states mass, with all bands and valleys, is 13.6 mₑ. At the edge's own wavevector, the next band lies 0.96 eV higher. Among the states within 0.1 eV of the edge, that vertical distance falls to about 0.84 eV.", "The valence band comes within 0.02 eV of its top at the zone-boundary point k = (0, 0, 0.5) too.", "Holes, whose edge lies at the zone-boundary point k = (0.5, 0, 0.5): 7.95 mₑ at 11° from the normal to the ab plane, 16.2 at 12° from b and 59 at 8° from the normal to the bc plane, with a harmonic mean of 14.7. Their band comes within 0.02 eV of that edge at the zone-boundary point k = (0, 0, 0.5), where the gap counts as direct. Their density-of-states mass, with all bands and valleys, is 11.0 mₑ. At the edge's own wavevector, the next band lies 0.21 eV lower. Among the states within 0.1 eV of the edge, that vertical distance falls to about 0.03 eV.", "The remaining notes are on the crystal's structure and ground state.", "Its volume ends 6% smaller than in the measured structure from which it began. The calculation leaves out thermal and zero-point expansion."], "on_the_method": {"known_error": "We have no test on crystals of molecules or on bands as narrow as its electrons' and holes', whose masses depend strongly on the functional, and whose real carriers often hop as small polarons."}}, "run_times": {"this_property": ["r²SCAN+rVV10 single point with band energies, 5 runs (52 atoms, 3×3×3 k-mesh): from 8 s (bands at 1 k-point) to 33 s (bands at 320 k-points) on 16 vCPUs (AMD EPYC), summing to 1.9 min.", "BoltzTraP2, band interpolation and Boltzmann transport (52 atoms, 3 bands, 256 irreducible k-points): 2 s on 4 vCPUs (AMD EPYC).", "Together these used 31 vCPU-minutes."]}}